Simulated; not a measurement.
{"what": "The passage of one Cd atom through monolayer GaSe with no defect.", "series": ["Metals through monolayer GaSe with no defect (the metal changes)", "Cd through openings in monolayer GaSe (the opening changes)", "Cd through sheets with no defect (the sheet changes)"], "method": "Plane-wave PAW DFT in our DFT code, with a smooth cutoff about 450 eV, Gaussian smearing of 0.01 eV, a dipole correction and a search for lower electronic states at each minimum and top. Structures, and every value that names no other method, are from r²SCAN+rVV10 on Γ alone, at its own lattice constant. The values of HSE06+rVV10, rev-vdW-DF2, RPBE are single points at those structures, and not their own minima or saddles. HSE06's rVV10 has our DFT code's own fitted damping. RPBE has no dispersion. Each value under energies includes the change that r²SCAN+rVV10 gave on a Γ-centred 3×3 k-mesh. The periodic cell is neutral, with one guest, and the sheet free-standing, with no substrate, metal film or field. Energies are static, with no zero-point or thermal terms, and with collinear spin and no spin–orbit coupling.", "search": "The learned potential PET-MAD-S 1.6 proposed the structures: it dropped the atom on up to ten spots of each face (or of one, where they're alike) and put it at 16 random places in the sheet, all within 2.8 Å of the cell's middle, and relaxed 5 ways through, of which 3 had their minima relaxed in DFT. The minima and tops given here were then relaxed in r²SCAN+rVV10, with every atom free and the cell fixed, the tops by a climbing elastic band. The atom was also dropped on any of the usual sites that those lacked in r²SCAN+rVV10 itself. The path is the lowest over all those hops, which may be joined through copies by symmetry. Hops that looked far lower than the highest weren't climbed. No path was tried on which the atom stays behind in place of one of the sheet's, so a lower route may exist.", "lab_check": "The barriers are unchecked, as we found no measured one for a metal's passage through a known opening. Against related measurements, mostly on supported sheets or bulk crystals, r²SCAN+rVV10 missed two of our marks. Taking a top under the free atom's energy plus 0.3 eV as passable, it gave 4 of 5 reported outcomes (3 of them inferred with DFT's help), but not the only one that was blocked, Au at bilayer silica. For K on graphene it gave a binding 46% (0.46 eV) stronger, and a height just over 7% lower, than those on graphite, against marks of 25% and 7%. It met our marks on 6 bond lengths in graphene's holes (1.2% off on average; 4 are EXAFS fits of N-doped carbon powders) and on adatoms' sites and magnetism (5 of 6 right, but not Co's site).", "known_errors": "The search can miss a lower path or minimum. A second one, with other random starts and twice the effort, moved 5 of 58 random cases' barriers by over 0.1 eV: one down by 0.4 eV (53%), and four up by 8 to 14%. Another learned potential led DFT to a barrier over 0.1 eV lower in 2 of 27 (by 4 to 5%), and to such a deeper minimum in 1 of 28 (by 7% of its binding). Cells about twice as large moved 10 barriers by 0.05 eV on average (1.5% of their mean, but 45% of the smallest), and their binding energies by up to 7%, though the cases that depend most on the k-mesh weren't among them. In 4 cases VASP, on the same structures, differed by up to 0.02 eV in the barrier (at most 8%) and up to 0.13 eV in the binding energy (29% of that one).", "definitions": "A minimum counts if the guest has pulled none of the sheet's atoms from its place, or else only where no other was found. A landing is the lowest such one that an atom dropped from that side relaxed into, which can lie within the sheet, or at which the proposed paths stopped at over 2.9 Å from the middle on that side, if the way from there has the same top. A barrier is the path's top over that landing, so it leaves out the energy to get away again afterwards. The binding energy is the free atom's and the empty sheet's, less that of the deepest minimum that counts, which needn't lie on the path. A height is over the sheet's middle plane, as that lies about the atom. The solid metal is hcp Cd. An atom is out of its place if it has lost over half of its bonds or, except at a landing, if the guest has taken its site. Such exchanges weren't searched for, and can lie much deeper.", "empty_sheet": {"cell": "Ga32Se32", "unstrained_lattice_constant_A": 3.751, "faces_are_alike": true, "widest_straight_channel_radius_to_the_nuclei_A": 2.17, "cell_moment_muB": {"r²SCAN+rVV10": 0.0, "HSE06+rVV10": 0.0, "rev-vdW-DF2": 0.0, "RPBE": 0.0}, "highest_filled_and_lowest_empty_level_from_the_upper_vacuum_eV": {"r²SCAN+rVV10": [-6.15, -3.47], "HSE06+rVV10": [-6.45, -3.37]}}, "free_atom_moment_muB": {"r²SCAN+rVV10": 0.0, "HSE06+rVV10": 0.0, "rev-vdW-DF2": 0.0, "RPBE": 0.0}, "energies": {"barrier_from_above_eV": {"r²SCAN+rVV10": 2.22, "HSE06+rVV10": 2.22, "rev-vdW-DF2": 2.3, "RPBE": 2.48}, "binding_energy_eV": {"r²SCAN+rVV10": 0.16, "HSE06+rVV10": 0.18, "rev-vdW-DF2": 0.12, "RPBE": -0.16}, "top_over_the_free_atom_eV": {"r²SCAN+rVV10": 2.06, "HSE06+rVV10": 2.04, "rev-vdW-DF2": 2.18, "RPBE": 2.64}, "deepest_minimum_over_the_solid_metal_eV": {"r²SCAN+rVV10": 1.16}, "top_over_the_solid_metal_eV": {"r²SCAN+rVV10": 3.39}}, "agreement": {"barrier_from_above": "The 4 functionals span 0.26 eV (12% of r²SCAN+rVV10's value), and agree on the sign.", "binding_energy": "The 4 functionals span 0.34 eV (212% of r²SCAN+rVV10's value), and differ in sign.", "top_over_the_free_atom": "The 4 functionals span 0.60 eV (29% of r²SCAN+rVV10's value), and agree on the sign."}, "rates": {"about": "log₁₀ of the passages a second of an atom at the upper landing, by Arrhenius's law with an assumed, and not calculated, attempt frequency of 10¹³ per second. It leaves out getting away on the far side, and the atom's leaving by easier ways.", "at_100_C": {"r²SCAN+rVV10": -17.0, "HSE06+rVV10": -17.0, "rev-vdW-DF2": -18.1, "RPBE": -20.5, "spread_in_decades": 3.5}, "at_400_C": {"r²SCAN+rVV10": -3.6, "HSE06+rVV10": -3.6, "rev-vdW-DF2": -4.2, "RPBE": -5.6, "spread_in_decades": 1.9}}, "landing_from_above": {"height_A": 5.36, "nearest_neighbours_A": {"Se": [3.69, 3.69, 3.69]}, "guest_hirshfeld_moment_muB": 0.0, "guest_bader_charge_e": 0.05, "largest_move_of_a_sheet_atom_A": 0.01, "cell_moment_muB": {"r²SCAN+rVV10": 0.0, "HSE06+rVV10": 0.0, "rev-vdW-DF2": 0.0, "RPBE": 0.0}, "highest_filled_and_lowest_empty_level_from_the_upper_vacuum_eV": {"r²SCAN+rVV10": [-5.52, -3.5], "HSE06+rVV10": [-5.66, -3.39]}}, "top_of_the_path": {"height_A": 3.7, "nearest_neighbours_A": {"Se": [2.47, 2.49]}, "guest_hirshfeld_moment_muB": 0.0, "guest_bader_charge_e": 0.67, "sheet_bonds_opened": ["Ga–Se from 2.46 to 3.17 Å", "Ga–Se from 2.46 to 4.55 Å"], "sheet_bonds_made": ["Ga–Ga from 3.75 to 2.53 Å"], "largest_move_of_a_sheet_atom_A": 1.18, "cell_moment_muB": {"r²SCAN+rVV10": 0.0, "HSE06+rVV10": 0.0, "rev-vdW-DF2": 0.0, "RPBE": 0.0}, "highest_filled_and_lowest_empty_level_from_the_upper_vacuum_eV": {"r²SCAN+rVV10": [-5.01, -3.89], "HSE06+rVV10": [-5.15, -3.77]}, "energy_of_bending_the_sheet_alone_eV": 3.72}, "path": {"about": "From above to below, in r²SCAN+rVV10, without the finer mesh. Energies count from the landing from above, and the images' include the smearing's entropy.", "steps": [{"minimum_eV": 0.0, "height_A": 5.36, "nearest_neighbours_A": {"Se": [3.69, 3.69, 3.69]}}, {"hop": "climbed", "top_eV": 2.02, "images_height_A": [5.36, 5.5, 5.72, 5.35, 4.44, 3.7, 2.95, 2.57, 1.38], "images_eV": [0.0, 0.01, 0.02, 0.0, 1.1, 2.02, 1.82, 1.68, 1.22], "images_cell_moment_muB": [0, 0, 0, 0, 0, 0, 0, 0, 0]}, {"minimum_eV": 1.22, "height_A": 1.38, "nearest_neighbours_A": {"Se": [2.51, 2.77, 2.77], "Ga": [2.6, 2.66]}}, {"hop": "climbed", "top_eV": 1.85, "images_height_A": [1.38, 0.9, 0.33, -0.0, -0.23, -0.59, -1.01, -1.38], "images_eV": [1.22, 1.39, 1.78, 1.85, 1.8, 1.62, 1.33, 1.22], "images_cell_moment_muB": [0, 0, 0, 0, 0, 0, 0, 0]}, {"minimum_eV": 1.22, "height_A": -1.38, "nearest_neighbours_A": {"Se": [2.51, 2.77, 2.77], "Ga": [2.6, 2.66]}}, {"hop": "a copy of another by symmetry", "top_eV": 2.02, "images_height_A": [-1.38, -2.57, -2.95, -3.7, -4.44, -5.35, -5.72, -5.5, -5.36], "images_eV": [1.22, 1.68, 1.82, 2.02, 1.1, 0.0, 0.02, 0.01, 0.0], "images_cell_moment_muB": [0, 0, 0, 0, 0, 0, 0, 0, 0]}, {"minimum_eV": 0.0, "height_A": -5.36, "nearest_neighbours_A": {"Se": [3.69, 3.69, 3.69]}}], "higher_paths_tops_eV": [2.32, 2.67]}, "structures": {"about": "Cartesian positions in Å, from r²SCAN+rVV10, of the guest and of 24 of the sheet's atoms about its way.", "cell": [[15.003, 0.0, 0.0], [-7.501, 12.993, 0.0], [0.0, 0.0, 19.0]], "empty": ["Ga 0.00 2.17 1.22", "Ga 0.00 2.17 -1.22", "Se 1.88 1.08 2.37", "Se 1.88 1.08 -2.37", "Se 0.00 4.33 2.37", "Se 0.00 4.33 -2.37", "Ga 1.88 -1.08 1.22", "Ga 1.88 -1.08 -1.22", "Se 3.75 -2.17 2.37", "Se 3.75 -2.17 -2.37", "Ga 3.75 2.17 1.22", "Ga 3.75 2.17 -1.22", "Se -3.75 -2.17 2.37", "Se -3.75 -2.17 -2.37", "Ga -3.75 2.17 1.22", "Ga -3.75 2.17 -1.22", "Se -1.88 1.08 2.37", "Se -1.88 1.08 -2.37", "Ga 0.00 -4.33 1.22", "Ga 0.00 -4.33 -1.22", "Ga -1.88 -1.08 1.22", "Ga -1.88 -1.08 -1.22", "Se 0.00 -2.17 2.37", "Se 0.00 -2.17 -2.37"], "landing_from_above": ["Cd 0.00 0.00 5.36", "Ga 0.00 2.17 1.22", "Ga 0.00 2.17 -1.21", "Se 1.88 1.09 2.37", "Se 1.87 1.08 -2.37", "Se 0.00 4.33 2.38", "Se 0.00 4.33 -2.37", "Ga 1.88 -1.08 1.22", "Ga 1.88 -1.08 -1.22", "Se 3.75 -2.17 2.38", "Se 3.75 -2.17 -2.37", "Ga 3.76 2.17 1.21", "Ga 3.75 2.17 -1.22", "Se -3.75 -2.17 2.37", "Se -3.75 -2.16 -2.38", "Ga -3.76 2.17 1.21", "Ga -3.75 2.17 -1.22", "Se -1.88 1.08 2.37", "Se -1.87 1.08 -2.37", "Ga 0.00 -4.34 1.21", "Ga 0.00 -4.33 -1.22", "Ga -1.88 -1.08 1.21", "Ga -1.88 -1.08 -1.22", "Se 0.00 -2.17 2.37", "Se 0.00 -2.17 -2.37"], "top_of_the_path": ["Cd -0.28 -0.59 3.86", "Ga -0.02 2.13 1.38", "Ga -0.14 2.15 -1.09", "Se 1.93 1.03 2.43", "Se 1.79 1.05 -2.17", "Se 0.05 4.38 2.36", "Se 0.04 4.29 -2.29", "Ga 1.99 -1.25 1.38", "Ga 1.86 -1.13 -1.05", "Se 3.97 -2.23 2.38", "Se 3.71 -2.16 -2.31", "Ga 3.79 2.16 1.23", "Ga 3.72 2.18 -1.19", "Se -3.73 -1.99 2.33", "Se -3.71 -2.09 -2.32", "Ga -3.97 1.95 0.87", "Ga -3.94 2.28 -1.52", "Se -1.71 1.20 2.97", "Se -1.91 1.18 -2.47", "Ga 0.04 -4.44 1.33", "Ga -0.02 -4.28 -1.11", "Ga -2.59 -0.16 1.08", "Ga -1.88 -0.91 -1.13", "Se 0.70 -2.68 2.94", "Se -0.03 -2.12 -2.23"]}, "run_times": ["relaxation with r²SCAN+rVV10 in our DFT code (4 atoms): 10 s on 8 vCPUs (AMD EPYC).", "starting structures, relaxed by the learned potential PET-MAD-S 1.6 (64 atoms): 26 s on 4 vCPUs (AMD EPYC).", "r²SCAN+rVV10 relaxations in our DFT code, with searches for lower electronic states, 13 runs (64 to 65 atoms): 45 to 411 s each on 16 vCPUs (AMD EPYC, Intel Xeon).", "a search for resting places and paths, by the learned potential PET-MAD-S 1.6 (65 atoms): 885 s on 8 vCPUs (Intel Xeon).", "r²SCAN+rVV10 climbing elastic band in our DFT code, with a search for lower electronic states at its top, 10 runs (65 atoms): 226 to 866 s each on 16 vCPUs (AMD EPYC, Intel Xeon).", "single points in our DFT code, with searches for lower electronic states, by r²SCAN+rVV10, rev-vdW-DF2, RPBE, 4 runs (1 to 65 atoms): 18 to 540 s each on 16 vCPUs (AMD EPYC, Intel Xeon).", "HSE06+rVV10 single point in our DFT code, started from r²SCAN+rVV10's, with searches for lower electronic states, 2 runs (65 atoms): 25 to 29 s each on one H100.", "single points in our DFT code, with searches for lower electronic states, by r²SCAN+rVV10 (64 atoms): 388 s on 16 vCPUs (Intel Xeon).", "HSE06+rVV10 single point in our DFT code, started from r²SCAN+rVV10's, with searches for lower electronic states, 2 runs (1 to 64 atoms): 13 to 24 s each on one H200.", "r²SCAN+rVV10 relaxation of the solid metal in our DFT code (2 atoms): 8 s on 8 vCPUs (AMD EPYC)."]}